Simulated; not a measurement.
{"formula": "LaSnF7", "space_group": "P2_1", "property": "Pockels effect", "method": {"name": "r²SCAN perturbation theory for χ⁽²⁾, the Raman tensors, the Born charges and the vibrations at Γ, in a clamped cell at 0 K and at low optical frequency", "program": "The DFT code, with our own scripts for combining those by Veithen, Gonze and Ghosez's formula", "known_error": "In our tests on ten bulk crystals with gaps over 1.5 eV in r²SCAN, a main entry was typically 16% from the measured one and 0.6 to 1.3 times it, but three or four times off against films of AlN and GaN, and other entries were rougher."}, "notes": ["r is in Voigt's notation, with x along a, y along b and z normal to both. Symmetry gives the entries that aren't listed, and all change sign in the inverted crystal.", "Each largest value is over all polarisations of the light and directions of the field. The field's sense, which isn't given, is the one that makes r positive, and its parts' signs follow that.", "A field E changes the refractive index n by −n³rE/2.", "The electrons' and the ions' parts are given for the six largest entries only.", "Where a cation has a lone pair, as Pb, Bi and Sn can, r²SCAN can greatly overstate the polar distortion, as it did in PbTiO₃ and Sn₂P₂S₆.", "The values leave out spin–orbit coupling.", "The remaining notes are on the crystal's structure and ground state.", "The gap of a halide in r²SCAN is typically 25 to 35% too narrow, by our tests."], "caution": "Some of these results are doubtful; see the notes after them.", "values": {"largest_r_pm_per_V": 0.81, "largest_n3r_pm_per_V": 2.58, "largest_n3r_over_the_permittivity_along_the_field_pm_per_V": 0.38, "of_the_largest_r": {"light_polarised": "at θ = 43° from z and φ = 0° from x", "field": "along b", "electrons_part_pm_per_V": 0.13, "ions_part_pm_per_V": 0.67, "clamped_permittivity_along_the_field": 6.79, "vibrations_that_give_most": [{"frequency_cm-1": 137, "part_pm_per_V": -0.34, "kinetic_energy": "57% on F, 33% on La and 10% on Sn"}, {"frequency_cm-1": 183, "part_pm_per_V": 0.31, "kinetic_energy": "85% on F and 13% on La"}, {"frequency_cm-1": 195, "part_pm_per_V": 0.3, "kinetic_energy": "73% on F and 26% on La"}]}, "r_pm_per_V": {"r32": -0.54, "r12": -0.5, "r43": -0.32, "r52": -0.29, "r61": -0.2, "r22": 0.14, "r63": -0.05, "r41": -0.02}, "electrons_parts_pm_per_V": {"r32": -0.07, "r12": -0.07, "r43": -0.07, "r52": -0.07, "r61": -0.07, "r22": 0.29}, "ions_parts_pm_per_V": {"r32": -0.47, "r12": -0.43, "r43": -0.25, "r52": -0.22, "r61": -0.13, "r22": -0.16}, "refractive_indices_for_light_polarised": {"at θ = 80° from z and φ = 180° from x": 1.465, "along b": 1.467, "at θ = 10° from z and φ = 0° from x": 1.476}}, "structure": {"cell": {"a": 6.29, "b": 5.808, "c": 8.459, "beta": 102.05}, "sites": [["La", "2a", 0.1621, 0, 0.1884], ["Sn", "2a", 0.3073, 0.0106, 0.7228], ["F", "2a", 0.0609, 0.7977, 0.7123], ["F", "2a", 0.0643, 0.6709, 0.0305], ["F", "2a", 0.1113, 0.2795, 0.7077], ["F", "2a", 0.2613, 0.001, 0.4861], ["F", "2a", 0.3588, 0.021, 0.9607], ["F", "2a", 0.4524, 0.729, 0.2739], ["F", "2a", 0.4781, 0.258, 0.2609]], "relaxed_in": "r²SCAN", "starting_structure": "a guess, made by putting other elements into another crystal's structure, and relaxing or resizing it with learned potentials"}, "ground_state": {"method": "r²SCAN", "program": "dft", "energy_above_hull_meV_per_atom": 6, "magnetic_order": "none"}, "notes_on_the_results": {"notes": ["The electrons' response keeps r²SCAN's own gap, which is about 6.4 eV on its k-mesh, though a mesh can miss the band edges. The cell is clamped, as above its acoustic resonances, so the part that a piezoelectric strain adds is left out.", "With the force constants stiffer by an assumed error of 0.06 eV/Å², the largest r would be about 0.76 pm/V. With them as much softer, it could change far more.", "The product n³r is largest for about the same light and field as r.", "The ratio of n³r to the clamped permittivity along the field is largest for about the same light and field as r.", "The remaining notes are on the crystal's structure and ground state.", "The crystal lies 6 meV per atom above another structure of this formula, one from the Materials Project in space group P2_1/c."]}, "run_times": {"this_property": ["r²SCAN DFPT Raman tensors and χ⁽²⁾ with their ground state (18 atoms, 18 k-points, 36-point k-mesh for the density and further k-points of its own for the field's response): 47 s on 16 vCPUs (AMD EPYC).", "r²SCAN DFPT Γ-point phonons, permittivity and Born charges with their ground state (18 atoms, 36 k-points, further k-points of its own for the field's response): 45 s on 16 vCPUs (AMD EPYC).", "Together these used 25 vCPU-minutes."]}}